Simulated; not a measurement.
{"formula": "Cs3Ca(AsO4)2", "space_group": "C2/m", "property": "band gap", "method": {"name": "HSE06, without phonons or spin–orbit coupling", "program": "dft", "known_error": "We have no test on such magnets, and in our tests on 44 magnetic insulators of 3d metals HSE06 missed the measured gap by 0.7 eV on average."}, "notes": ["Coordinates of k are in the reciprocal axes of the conventional cell.", "The remaining notes are on the crystal's structure and ground state.", "r²SCAN can choose the wrong magnetic order, or give one to a crystal that really has none."], "caution": "The crystal's structure or ground state is in some doubt; see the notes after the results.", "structure": {"cell": {"a": 10.714, "b": 6.125, "c": 8.135, "beta": 97.75}, "sites": [["Cs", "2a", 0, 0, 0], ["Cs", "4i", 0.3201, 0, 0.288], ["Ca", "2c", 0, 0, 0.5], ["As", "4i", 0.3545, 0, 0.7308], ["O", "4i", 0.1958, 0, 0.6837], ["O", "4i", 0.3805, 0, 0.9444], ["O", "8j", 0.0818, 0.2727, 0.3404]], "relaxed_in": "r²SCAN", "starting_structure": "a calculated one from the Alexandria database"}, "values": {"band_gap_eV": 1.51, "gap_type": "direct", "valence_top_at": "zone-boundary point k = (1, 0, −0.5)", "conduction_bottom_at": "zone-boundary point k = (1, 0, −0.5)", "least_direct_gap_eV": 1.51, "sizes_of_the_largest_moments_within_atomic_spheres_μB": {"O": 0.38}}, "ground_state": {"method": "r²SCAN", "program": "dft", "energy_above_hull_meV_per_atom": 56, "band_gap_eV": 0.69, "magnetic_order": "ferromagnetic", "kind_of_order_is_decided_in_this_method": false}, "notes_on_the_results": {"notes": ["Both edges belong to the minority spin.", "The remaining notes are on the crystal's structure and ground state.", "The crystal's relaxation began in space group P-3m1 with 14 atoms in the primitive cell, and didn't keep that symmetry.", "The magnetic order is undecided, since the lowest states are too close to rank with confidence.", "The gap depends on the order: in r²SCAN and on the same k-points, another state, with opposed spins and no net moment, has a gap that is 0.10 eV wider."]}, "run_times": {"this_property": ["HSE06 single point with band energies (14 atoms, 30 k-points, bands at 6 k-points, spin-polarised): 33 s on 16 vCPUs (Intel Xeon)."]}}